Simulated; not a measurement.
{"series": "Wet etching by H₂SO₄, with 3 further water molecules: Si–OSiH₃, with OH or OSiH₃ on the centre", "what_changes": "the number of OSiH₃ groups on the centre", "about": "These values are gathered from the members' own records, and the series may have further members that aren't given here. A pair of members is compared in the methods that have both. The methods disagree on it if two put it in opposite orders, each by more than any stated margin, and it's otherwise too close to tell if one is within that margin. Signs are counted likewise. A percentage is null where the mean size is within the margin. Agreement between methods doesn't show that they're right.", "quantities": [{"quantity": "the free-energy barrier at 25 °C, in kJ/mol, as the largest rise from the separate reactants, their complex or an intermediate", "methods_and_checks": ["Each cluster is a free molecule, whose name gives the bond that breaks after a dash, or as atoms 1 and 2 of its SMILES, and one step's rate isn't a film's etch rate. The functionals' values are def2-TZVPD single points by PySCF 2.15.1, in SMD water unless another continuum is named, on B3LYP-D4's structures, which a learned potential proposed, and with B3LYP-D4's vibrations. Any CCSD(T) is Psi4 1.11's DLPNO, with MP2's correction to the basis limit and ωB97M-V's solvation. The separate reactants are the cluster alone, and the etchant with its waters, each at 1 mol/L but for water, which is pure. Every method's barrier is along the path whose top is the lowest found by ωB97M-V, though it may start from a minimum beside that path, and every method's highest free energy is on that same path, which needn't be the lowest by the other methods. These calculations missed their check against measurements. ωB97M-V's barriers are 13 kJ/mol (17%) off on average for molecules in water, and order 49 of 53 clearly different pairs rightly, but its differences are about as far off as the measured ones are large. Against films' etch rates it's 27 kJ/mol (30%) off for Si, Ge and their compounds, and 44 (54%) too low for metals' oxides. It orders only 24 of 35 clear pairs of films rightly, and wrongly makes nitride faster than silica in dilute HF, and Ge slower than Si in H₂O₂.", "The etchant's parts start together, and the cost of bringing them together from a dilute bath is left out."], "members": [{"member": "Si(OH)₃–OSiH₃", "note": "Associative. Its zero leaves out the coming together of HSO₄⁻ and H₃O⁺ from a dilute bath, whose free energy is +21 kJ/mol by ωB97M-V at 1 mol/L, from three waters round each.", "ωB97M-V": 65.8, "PBE0-D3(BJ)": 69.2, "r²SCAN-D4": 66.5, "LC-ωPBE-D3(BJ)": 69.9, "ωB97M-V in C-PCM": 65.0}, {"member": "Si(OSiH₃)(OH)₂–OSiH₃", "note": "Associative. Its zero leaves out the coming together of HSO₄⁻ and H₃O⁺ from a dilute bath, whose free energy is +21 kJ/mol by ωB97M-V at 1 mol/L, from three waters round each.", "ωB97M-V": 70.3, "PBE0-D3(BJ)": 72.8, "r²SCAN-D4": 70.3, "LC-ωPBE-D3(BJ)": 72.1, "ωB97M-V in C-PCM": 73.9}, {"member": "Si(OSiH₃)₂(OH)–OSiH₃", "note": "Associative. Its zero leaves out the coming together of HSO₄⁻ and H₃O⁺ from a dilute bath, whose free energy is +21 kJ/mol by ωB97M-V at 1 mol/L, from three waters round each.", "ωB97M-V": 68.5, "PBE0-D3(BJ)": 71.6, "r²SCAN-D4": 70.1, "LC-ωPBE-D3(BJ)": 69.1, "ωB97M-V in C-PCM": 68.3}], "agreement": {"margin": 4.0, "all methods": {"on_each_member's_sign": {"agree": 3, "disagree": 0}, "on_each_pair's_order": {"agree": 0, "disagree": 0, "too_close_to_tell": 3}}, "PBE0-D3(BJ) against ωB97M-V": {"on_each_member's_sign": {"agree": 3, "disagree": 0}, "on_each_pair's_order": {"agree": 0, "disagree": 0, "too_close_to_tell": 3}, "mean_difference": 3.0, "mean_absolute_difference_as_percent_of_the_mean_size": 4.4, "mean_absolute_difference_in_changes_between_members_as_percent_of_their_mean_size": null}, "r²SCAN-D4 against ωB97M-V": {"on_each_member's_sign": {"agree": 3, "disagree": 0}, "on_each_pair's_order": {"agree": 0, "disagree": 0, "too_close_to_tell": 3}, "mean_difference": 0.767, "mean_absolute_difference_as_percent_of_the_mean_size": 1.1, "mean_absolute_difference_in_changes_between_members_as_percent_of_their_mean_size": null}, "LC-ωPBE-D3(BJ) against ωB97M-V": {"on_each_member's_sign": {"agree": 3, "disagree": 0}, "on_each_pair's_order": {"agree": 0, "disagree": 0, "too_close_to_tell": 3}, "mean_difference": 2.17, "mean_absolute_difference_as_percent_of_the_mean_size": 3.2, "mean_absolute_difference_in_changes_between_members_as_percent_of_their_mean_size": null}, "ωB97M-V in C-PCM against ωB97M-V": {"on_each_member's_sign": {"agree": 3, "disagree": 0}, "on_each_pair's_order": {"agree": 1, "disagree": 0, "too_close_to_tell": 2}, "mean_difference": 0.867, "mean_absolute_difference_as_percent_of_the_mean_size": 2.2, "mean_absolute_difference_in_changes_between_members_as_percent_of_their_mean_size": null}}}, {"quantity": "the path's highest free energy above the separate reactants at 25 °C, in kJ/mol", "methods_and_checks": ["Each cluster is a free molecule, whose name gives the bond that breaks after a dash, or as atoms 1 and 2 of its SMILES, and one step's rate isn't a film's etch rate. The functionals' values are def2-TZVPD single points by PySCF 2.15.1, in SMD water unless another continuum is named, on B3LYP-D4's structures, which a learned potential proposed, and with B3LYP-D4's vibrations. Any CCSD(T) is Psi4 1.11's DLPNO, with MP2's correction to the basis limit and ωB97M-V's solvation. The separate reactants are the cluster alone, and the etchant with its waters, each at 1 mol/L but for water, which is pure. Every method's barrier is along the path whose top is the lowest found by ωB97M-V, though it may start from a minimum beside that path, and every method's highest free energy is on that same path, which needn't be the lowest by the other methods. These calculations missed their check against measurements. ωB97M-V's barriers are 13 kJ/mol (17%) off on average for molecules in water, and order 49 of 53 clearly different pairs rightly, but its differences are about as far off as the measured ones are large. Against films' etch rates it's 27 kJ/mol (30%) off for Si, Ge and their compounds, and 44 (54%) too low for metals' oxides. It orders only 24 of 35 clear pairs of films rightly, and wrongly makes nitride faster than silica in dilute HF, and Ge slower than Si in H₂O₂.", "The etchant's parts start together, and the cost of bringing them together from a dilute bath is left out."], "members": [{"member": "Si(OH)₃–OSiH₃", "ωB97M-V": 65.8, "PBE0-D3(BJ)": 69.2, "r²SCAN-D4": 66.5, "LC-ωPBE-D3(BJ)": 69.9, "ωB97M-V in C-PCM": 65.0}, {"member": "Si(OSiH₃)(OH)₂–OSiH₃", "ωB97M-V": 70.3, "PBE0-D3(BJ)": 72.8, "r²SCAN-D4": 70.3, "LC-ωPBE-D3(BJ)": 72.1, "ωB97M-V in C-PCM": 73.9}, {"member": "Si(OSiH₃)₂(OH)–OSiH₃", "ωB97M-V": 68.5, "PBE0-D3(BJ)": 71.6, "r²SCAN-D4": 70.1, "LC-ωPBE-D3(BJ)": 69.1, "ωB97M-V in C-PCM": 68.3}], "agreement": {"margin": 4.0, "all methods": {"on_each_member's_sign": {"agree": 3, "disagree": 0}, "on_each_pair's_order": {"agree": 0, "disagree": 0, "too_close_to_tell": 3}}, "PBE0-D3(BJ) against ωB97M-V": {"on_each_member's_sign": {"agree": 3, "disagree": 0}, "on_each_pair's_order": {"agree": 0, "disagree": 0, "too_close_to_tell": 3}, "mean_difference": 3.0, "mean_absolute_difference_as_percent_of_the_mean_size": 4.4, "mean_absolute_difference_in_changes_between_members_as_percent_of_their_mean_size": null}, "r²SCAN-D4 against ωB97M-V": {"on_each_member's_sign": {"agree": 3, "disagree": 0}, "on_each_pair's_order": {"agree": 0, "disagree": 0, "too_close_to_tell": 3}, "mean_difference": 0.767, "mean_absolute_difference_as_percent_of_the_mean_size": 1.1, "mean_absolute_difference_in_changes_between_members_as_percent_of_their_mean_size": null}, "LC-ωPBE-D3(BJ) against ωB97M-V": {"on_each_member's_sign": {"agree": 3, "disagree": 0}, "on_each_pair's_order": {"agree": 0, "disagree": 0, "too_close_to_tell": 3}, "mean_difference": 2.17, "mean_absolute_difference_as_percent_of_the_mean_size": 3.2, "mean_absolute_difference_in_changes_between_members_as_percent_of_their_mean_size": null}, "ωB97M-V in C-PCM against ωB97M-V": {"on_each_member's_sign": {"agree": 3, "disagree": 0}, "on_each_pair's_order": {"agree": 1, "disagree": 0, "too_close_to_tell": 2}, "mean_difference": 0.867, "mean_absolute_difference_as_percent_of_the_mean_size": 2.2, "mean_absolute_difference_in_changes_between_members_as_percent_of_their_mean_size": null}}}, {"quantity": "the free energy of the whole reaction with the neutral reagent, between separate molecules with no explicit water at 25 °C, in kJ/mol", "methods_and_checks": ["Each cluster is a free molecule, whose name gives the bond that breaks after a dash, or as atoms 1 and 2 of its SMILES, and one step's rate isn't a film's etch rate. The functionals' values are def2-TZVPD single points by PySCF 2.15.1, in SMD water unless another continuum is named, on B3LYP-D4's structures, which a learned potential proposed, and with B3LYP-D4's vibrations. Any CCSD(T) is Psi4 1.11's DLPNO, with MP2's correction to the basis limit and ωB97M-V's solvation. The separate reactants are the cluster alone, and the etchant with its waters, each at 1 mol/L but for water, which is pure.", "Against eight measured equilibria, ωB97M-V's net reactions are 28 kJ/mol (109%) too favourable for the four in which HF replaces a borate's OH, and 6 (47%) off on average for the rest."], "members": [{"member": "Si(OH)₃–OSiH₃", "ωB97M-V": 19.1, "PBE0-D3(BJ)": 19.3, "r²SCAN-D4": 19.0, "LC-ωPBE-D3(BJ)": 19.5, "CCSD(T)": 20.1, "ωB97M-V in C-PCM": 19.7}, {"member": "Si(OSiH₃)(OH)₂–OSiH₃", "ωB97M-V": 21.0, "PBE0-D3(BJ)": 22.1, "r²SCAN-D4": 21.6, "LC-ωPBE-D3(BJ)": 21.7, "CCSD(T)": 21.8, "ωB97M-V in C-PCM": 21.3}, {"member": "Si(OSiH₃)₂(OH)–OSiH₃", "ωB97M-V": 21.8, "PBE0-D3(BJ)": 23.7, "r²SCAN-D4": 23.6, "LC-ωPBE-D3(BJ)": 21.5, "CCSD(T)": 23.1, "ωB97M-V in C-PCM": 21.4}], "agreement": {"margin": 4.0, "all methods": {"on_each_member's_sign": {"agree": 3, "disagree": 0}, "on_each_pair's_order": {"agree": 0, "disagree": 0, "too_close_to_tell": 3}}, "PBE0-D3(BJ) against ωB97M-V": {"on_each_member's_sign": {"agree": 3, "disagree": 0}, "on_each_pair's_order": {"agree": 0, "disagree": 0, "too_close_to_tell": 3}, "mean_difference": 1.07, "mean_absolute_difference_as_percent_of_the_mean_size": 5.2, "mean_absolute_difference_in_changes_between_members_as_percent_of_their_mean_size": null}, "r²SCAN-D4 against ωB97M-V": {"on_each_member's_sign": {"agree": 3, "disagree": 0}, "on_each_pair's_order": {"agree": 0, "disagree": 0, "too_close_to_tell": 3}, "mean_difference": 0.767, "mean_absolute_difference_as_percent_of_the_mean_size": 4.0, "mean_absolute_difference_in_changes_between_members_as_percent_of_their_mean_size": null}, "LC-ωPBE-D3(BJ) against ωB97M-V": {"on_each_member's_sign": {"agree": 3, "disagree": 0}, "on_each_pair's_order": {"agree": 0, "disagree": 0, "too_close_to_tell": 3}, "mean_difference": 0.267, "mean_absolute_difference_as_percent_of_the_mean_size": 2.3, "mean_absolute_difference_in_changes_between_members_as_percent_of_their_mean_size": null}, "CCSD(T) against ωB97M-V": {"on_each_member's_sign": {"agree": 3, "disagree": 0}, "on_each_pair's_order": {"agree": 0, "disagree": 0, "too_close_to_tell": 3}, "mean_difference": 1.03, "mean_absolute_difference_as_percent_of_the_mean_size": 5.0, "mean_absolute_difference_in_changes_between_members_as_percent_of_their_mean_size": null}, "ωB97M-V in C-PCM against ωB97M-V": {"on_each_member's_sign": {"agree": 3, "disagree": 0}, "on_each_pair's_order": {"agree": 0, "disagree": 0, "too_close_to_tell": 3}, "mean_difference": 0.167, "mean_absolute_difference_as_percent_of_the_mean_size": 2.1, "mean_absolute_difference_in_changes_between_members_as_percent_of_their_mean_size": null}}}]}